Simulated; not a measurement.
{"formula": "AgWO4", "space_group": "P2/c", "property": "refractive index and optical absorption", "method": {"name": "r²SCAN by independent particles, moved to HSE06's gap, without excitons, local fields, phonons or spin–orbit coupling", "program": "dft", "known_error": "We have no test on magnets, and in our tests on 54 other crystals with direct gaps over 1.2 eV, it missed the refractive index measured below the gap by 3% on average."}, "notes": ["Spin–orbit coupling, which is left out, may change the gap and this spectrum.", "The onsets share the error of HSE06's gap. We have no test on such magnets, and in our tests on 44 magnetic insulators of 3d metals HSE06 missed the measured gap by 0.7 eV on average.", "The remaining notes are on the crystal's structure and ground state.", "r²SCAN can choose the wrong magnetic order, or give one to a crystal that really has none."], "caution": "Some of these results are doubtful; see the notes after them.", "values": {"refractive_index_at_long_wavelengths": 3.09, "electronic_permittivity": 9.55, "refractive_index_at_589_nm": 2.04, "refractive_index_at_589_nm_by_polarisation": {"at 41° from a": 2.17, "at 38° from c": 1.5, "along b": 2.52}, "birefringence_at_long_wavelengths": 0.856, "birefringence_at_589_nm": 1.021, "abbe_number": null, "onset_of_direct_absorption_at_1_per_μm_eV": 1.5, "onset_above_band_gap_eV": 0.18, "onset_of_direct_absorption_at_10_per_μm_eV": 1.52, "direct_absorption_at_589_nm_per_μm": 42, "efficiency_of_an_ideal_solar_cell_0.5_μm_thick_by_direct_absorption_percent": 27.0}, "structure": {"cell": {"a": 4.969, "b": 6.103, "c": 4.991, "beta": 93.4}, "sites": [["Ag", "2e", 0, 0.1812, 0.25], ["W", "2f", 0.5, 0.6685, 0.25], ["O", "4g", 0.2573, 0.1446, 0.5952], ["O", "4g", 0.2978, 0.4045, 0.0483]], "relaxed_in": "r²SCAN", "starting_structure": "a calculated one from the Open Quantum Materials Database"}, "ground_state": {"method": "r²SCAN", "program": "dft", "energy_above_hull_meV_per_atom": 44, "magnetic_order": "antiferromagnetic"}, "notes_on_the_results": {"notes": ["Every transition is moved up by 1.09 eV, which makes the least direct gap 1.50 eV, as in HSE06. The band gap in HSE06 is 1.32 eV, and without phonons nothing is absorbed between the two.", "The transition across r²SCAN's least direct gap is weak: its Kane energy 2|p|²/m is 0.05 eV, as a mean over polarisations. No transition at that point up to 3.0 eV higher has a mean Kane energy of 1 eV. But absorption is strong just above that gap, so the transition across the least direct gap doesn't describe the edge.", "Up to 9 eV, the mean ε₂, smoothed by 0.1 eV, has peaks of 18 at 1.7 eV, 3.7 at 3.3 eV and 6.7 at 6.1 eV.", "Light of 589 nm lies above the direct gap, so the index there is the real part of a complex one, which we haven't tested and which can change fast with the wavelength. The mean index doesn't rise from 656 nm to 486, where it is 2.73 and 1.78, so it has no Abbe number.", "Sunlight (AM1.5G) offers 35.5 mA/cm² above the band gap of 1.32 eV, of which a film 500 nm thick on a mirror, with no reflection at its front, absorbs 28.8 by direct transitions. With only the radiative loss of a perfect absorber with that gap, a film's efficiency would be 27.0%. That is as uncertain as the absorption near the edge.", "The shift exceeds the gap that it corrects, so the strength of the absorption near the edge is uncertain. Where that absorption is strong, the index is uncertain too, even at long wavelengths. In a magnet one shift for all transitions is crude, and those within an ion's own shell, which colour many such crystals, are missing. If p, d or f levels of W form a band edge, spin–orbit coupling mixes them, which can brighten a weak or forbidden transition, though not one that parity forbids.", "The remaining notes are on the crystal's structure and ground state.", "Without a U, the gap in r²SCAN of a compound with moments on an open d shell can be several times too narrow."]}, "run_times": {"this_property": ["HSE06 single point with band energies (24 atoms, 30 k-points, bands at 11 k-points, spin-polarised): 64 s on 16 vCPUs (AMD EPYC).", "r²SCAN single point with independent-particle optics (24 atoms, 300 k-points, 75-point k-mesh for the optics, 202 bands, k·p interpolation between the k-points, spin-polarised): 87 s on 16 vCPUs (AMD EPYC).", "r²SCAN single point with independent-particle optics (24 atoms, 300 k-points, 1 k-point for the optics, 48 empty bands, spin-polarised): 2.4 min on 16 vCPUs (AMD EPYC).", "Together these used 78 vCPU-minutes."]}}